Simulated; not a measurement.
{"formula": "Co2FeGa", "space_group": "Fm-3m", "property": "relaxed structure and ground state", "method": {"name": "PBE+D3", "program": "dft", "in_general": "The crystal is relaxed with density functional theory in a plane-wave PAW code, using PBE+D3, with spin. That is PBE, a GGA functional, with the D3(BJ) correction for dispersion forces. DFT starts from a learned potential's guess (PET-MAD or PET-OMat) where that lies near the starting structure, and from the starting structure too where the guess goes far. A few collinear magnetic orders are tried wherever a moment survives, and the relaxation keeps the starting symmetry unless such an order lowers it. All this is at 0 K, for perfectly ordered crystals, without zero-point energy, spin–orbit coupling or a Hubbard U."}, "values": {"volume_Å3_per_atom": 11.35, "density_g_per_cm3": 8.9, "formation_energy_eV_per_atom": -0.256, "band_gap_eV": 0.0, "magnetic_order": "ferromagnetic", "net_spin_moment_μB_per_formula_unit": 5.01, "largest_atomic_spin_moment_μB": 2.75}, "structure": {"cell": {"a": 5.664}, "sites": [["Co", "8c", 0.25, 0.25, 0.25], ["Fe", "4a", 0, 0, 0], ["Ga", "4b", 0.5, 0.5, 0.5]], "relaxed_in": "PBE+D3", "starting_structure": "a measured one from the Crystallography Open Database", "before_relaxation": {"space_group": "Fm-3m", "cell": {"a": 5.737}, "sites": [["Co", "8c", 0.25, 0.25, 0.25], ["Fe", "4a", 0, 0, 0], ["Ga", "4b", 0.5, 0.5, 0.5]]}}, "measured": ["Measured at an unlisted temperature: a = 5.737 Å (Buschow et al., Journal of Magnetism and Magnetic Materials 38, 1, 1983; COD 1524168). The relaxed volume is 3.8% smaller."], "notes_on_the_results": {"notes": ["Relaxed Co₂FeGa: space group Fm-3m, 4 atoms in the primitive cell, 11.35 Å³ per atom, 8.90 g/cm³", "Neighbours: Co has 4 Ga at 2.45 Å, 4 Fe at 2.45 Å and 6 Co at 2.83 Å. Fe has 8 Co at 2.45 Å and 6 Ga at 2.83 Å. Ga has 8 Co at 2.45 Å and 6 Fe at 2.83 Å.", "Formation energy: −0.256 eV per atom, from ferromagnetic hcp Co (space group P6_3/mmc), ferromagnetic bcc Fe (space group Im-3m) and α-Ga (space group Cmce).", "Magnetism: ferromagnetic, with a net moment of 5.01 μB per formula unit (μ₀M = 1.285 T). The moments within atomic spheres, whose radii are about 0.4 of each atom's shortest bond and so grow with it, are Co 1.21, Fe 2.75, Ga −0.04 μB.", "This is the lowest state found from nine collinear starts. On the structure relaxed from parallel spins, rougher runs with fewer k-points give the states these energies in meV per Co or Fe atom, by the share of pairs that are opposed: parallel, 0; 1/4 of Co–Fe at 2.45 Å, 1/3 of Co–Co at 2.83 Å and half of Fe–Fe at 4.00 Å (1.0 μB on Co), +120; 1/4 of Co–Fe at 2.45 Å, half of Co–Co at 2.83 Å and half of Fe–Fe at 4.00 Å (0.9 μB on Co), +142. With each relaxed and with the full k-points, the best other state of short period lies 139 meV per Co or Fe atom higher. An order that turns over less often, as with two layers up and two down, or unevenly, as with one spin in four, lies closer to parallel spins, at +120 meV per Co or Fe atom in the rougher runs, but isn't counted as the best other state. The list leaves out further states, from +163 up.", "Band gap (PBE+D3): none, so it is a metal. Its electrons could fill whole bands, but these overlap the next by at least 1.57 eV. The density of states at the Fermi level, averaged over about 0.1 eV, is 0.25 per eV per atom. Its spin polarisation is 75%, in favour of the majority spin."]}, "run_times": {"this_calculation": ["PBE+D3 single point, 8 runs: from 4 s (4 atoms, 6×6×6 k-mesh, spin-polarised) to 26 s (8 atoms, 1,323 k-points, spin-polarised) on 4 vCPUs (Intel Xeon), summing to 78 s.", "PBE+D3 relaxation, 2 runs (4 atoms, spin-polarised, 5 steps): 8 s (9×9×9 k-mesh) and 17 s (17×17×17 k-mesh) on 4 vCPUs (Intel Xeon).", "PBE+D3 relaxation (8 atoms, 500 k-points, spin-polarised, 6 steps): 8 s on 16 vCPUs (Intel Xeon).", "PBE+D3 single point, 3 runs (spin-polarised, light settings): from 7 s (4 atoms, 9×9×9 k-mesh) to 37 s (8 atoms, 512 k-points) on 4 vCPUs (Intel Xeon), summing to 76 s.", "PBE+D3 single point (16 atoms, 256 k-points, spin-polarised, light settings): 27 s on 16 vCPUs (Intel Xeon).", "PBE+D3 single point with band energies (4 atoms, 17×17×17 k-mesh, bands at 145 k-points, spin-polarised): 20 s on 4 vCPUs (Intel Xeon).", "s-dftd3, D3 dispersion energies at several volumes (4 atoms): 1 s on 4 vCPUs (AMD EPYC).", "Together these used 23 vCPU-minutes."]}}